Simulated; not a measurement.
{"formula": "MoN2", "space_group": "P6_3/mmc", "property": "orbital make-up of the electronic states", "method": {"name": "r²SCAN, with Löwdin's projections of the states", "program": "our DFT code", "known_error": "In our tests on 61 crystals, our DFT code and VASP agreed within 0.05 eV on a centre and 1 point on a share nine times in ten, but another choice of orbitals often changes a share by 10 to 60% of itself, and typically moves a centre by 0.1 eV, or by 0.3 for an early metal's d and 0.7 for a metal's p."}, "notes": ["Our DFT code projects the states on free atoms' orbitals, made orthogonal by Löwdin's method, and our own script averages over energy, so counts and shares are approximate.", "A shell's centre is the mean energy of the middle 80% of its filled states, over all its element's atoms, and its marks are the means around their 10% and 90% points. Its count includes its share of the bonds, so a formally empty shell has one too.", "What a shell has below the lowest energy that is counted, as in the 2s bands of N, O and F, is left out, so its count can be short.", "Energies are from the valence-band top, and states are counted down to −12 eV. A shell may have gaps between its marks, so its centre is a mean and needn't be a level. Weight in a distant band can pull a mark far out, and the centre too.", "The shares of the highest filled and the lowest empty state are means over any states that are degenerate with them. Those within 0.3 eV can differ, since a flatter band nearby can outweigh that state.", "The rest of the states lies in shells that aren't named, such as most elements' outer s, or in no orbital, as between the atoms. Most metals' empty p shells aren't projected on, so their neighbours' counts and shares take in part of that weight.", "The remaining notes are on the crystal's structure and ground state.", "The gap in r²SCAN is typically 20 to 30% too narrow, by our tests."], "structure": {"cell": {"a": 2.912, "c": 7.715}, "sites": [["Mo", "2c", "1/3", "2/3", 0.25], ["N", "4e", 0, 0, 0.0893]], "relaxed_in": "r²SCAN", "starting_structure": "a calculated one from the Open Quantum Materials Database"}, "values": {"filled_shells": {"Mo 4d": {"electrons_per_atom": 4.3, "centre_eV": -3.53, "lower_mark_eV": -8.0, "upper_mark_eV": -1.2}, "N 2p": {"electrons_per_atom": 3.5, "centre_eV": -5.64, "lower_mark_eV": -8.7, "upper_mark_eV": -1.8}}, "shares_within_0.3_eV_of_the_valence_band_top_percent": {"N 2p": 60, "Mo 4d": 38, "the rest": 2}, "shares_within_0.3_eV_of_the_conduction_band_bottom_percent": {"Mo 4d": 73, "N 2p": 22, "the rest": 6}, "shares_of_the_highest_filled_state_percent": {"N 2p": 65, "Mo 4d": 33, "the rest": 2}, "shares_of_the_lowest_empty_state_percent": {"Mo 4d": 65, "N 2p": 34, "the rest": 1}}, "ground_state": {"method": "r²SCAN", "program": "our DFT code", "energy_above_hull_meV_per_atom": 32, "magnetic_order": "none"}, "run_times": {"this_property": ["Our DFT code, r²SCAN single point with density of states (6 atoms, 400 k-points, 3,388-point k-mesh for the density of states): 7 s on 4 vCPUs (AMD EPYC)."]}}